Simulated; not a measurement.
{"formula": "Tl2BrF3", "space_group": "C2/m", "property": "electric field gradients and quadrupole couplings", "method": {"name": "r²SCAN+rVV10", "program": "dft", "known_error": "In our tests on 74 crystals, 83 quadrupole couplings of various elements lay typically 10% from the measured ones, and within 25% four times in five, though small ones can be far off."}, "notes": ["The gradients are for atoms at rest. Vzz is the tensor's principal value of largest size. A coupling is the size of eQVzz/h, for the isotope's tabulated quadrupole moment Q (Stone, IAEA, INDC(NDS)-0833, 2021). A site's number counts its element's sites in the structure's order.", "Spin–orbit coupling is left out, which can move the gradients at and beside Tl. In our tests it moved some heavy elements' by next to nothing, and Bi's in Bi₂Se₃ by over half.", "We haven't compared a gradient at Tl1 and Tl2 with measurement, so the known error doesn't cover it.", "The remaining notes are on the crystal's structure and ground state.", "The gap of a halide in r²SCAN+rVV10 is typically 25 to 35% too narrow, by our tests."], "caution": "Some of these results are doubtful; see the notes after them.", "structure": {"cell": {"a": 16.909, "b": 4.37, "c": 8.083, "beta": 120.25}, "sites": [["Tl", "4i", 0.1199, 0, 0.1951], ["Tl", "4i", 0.3831, 0, 0.1863], ["Br", "4i", 0.1689, 0, 0.5484], ["F", "4i", 0.0265, 0, 0.8719], ["F", "4i", 0.2073, 0, 0.0737], ["F", "4i", 0.3947, 0, 0.8667]], "relaxed_in": "r²SCAN+rVV10", "starting_structure": "a calculated one from the Alexandria database"}, "values": {"sites": {"Tl1": {"Vzz_1e21_V_per_m2": -20.6, "asymmetry": 0.12}, "Tl2": {"Vzz_1e21_V_per_m2": -4.86, "asymmetry": 0.01}, "Br": {"Vzz_1e21_V_per_m2": 51.1, "asymmetry": 0.01, "Vzz_axis": "towards a neighbouring Tl", "isotope": "79Br", "quadrupole_coupling_size_MHz": 381, "highest_NQR_line_MHz": 191}, "F1": {"Vzz_1e21_V_per_m2": -6.12, "asymmetry": 0.85}, "F2": {"Vzz_1e21_V_per_m2": 11.3, "asymmetry": 0.04}, "F3": {"Vzz_1e21_V_per_m2": 12.3, "asymmetry": 0.28}}}, "ground_state": {"method": "r²SCAN+rVV10", "program": "dft", "energy_above_hull_meV_per_atom": 7, "magnetic_order": "none"}, "notes_on_the_results": {"notes": ["By Löwdin's projections, Br's p orbital along the axis of Vzz holds 1.46 electrons, and the two across it 1.89 each on average. These counts move charge from anions to cations, so they compare only between sites with like neighbours, and to about 0.03 electron. In our tests such counts followed large changes of a gradient, but not always those of about 10%.", "Where the asymmetry is near 1, Vzz's sign and axis say little."]}, "run_times": {"this_property": ["r²SCAN+rVV10 single point with electric field gradients (12 atoms, 160 k-points): 5 s on 16 vCPUs (AMD EPYC).", "r²SCAN+rVV10 single point (12 atoms, 160 k-points): 20 s on 16 vCPUs (Intel Xeon).", "Together these used 6.7 vCPU-minutes."]}}